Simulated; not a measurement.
{"material": "amorphous Al₉₀Si₁₀ oxide", "nominal_atomic_percent": {"Al": 35.29, "O": 60.78, "Si": 3.92}, "how_its_cells_were_made": "The learned potential PET-MAD-S 1.6 cooled 6 melts of about 102 atoms (starting temperature 3100 to 3600 K) at 68 to 78 K/ps, with its pressure corrected to DFT's, to 45% of their starting temperature, and then to 300 K in a few ps. VASP, in r²SCAN+rVV10 without spin, then relaxed each glass's atoms and volume at 0 K. Springs kept the hot anions from pairing. So fast a quench leaves more disorder than a real glass has, and the composition may really crystallise or unmix.", "cells": 6, "density": {"method": "The volume that VASP's r²SCAN+rVV10 gave after the learned potential's quench.", "known_error": "It was 4% from the measured density (root mean square) in 45 oxide glasses and dense films.", "g_per_cm3": 3.13}, "thermal_conductivity": {"method": "Calculated by the harmonic theory of Allen and Feldman, in r²SCAN+rVV10 without spin, by our plane-wave PAW DFT code. That relaxed each cell's atoms again at its volume, to 0.003 eV/Å, and found its force constants by perturbation theory, at 500 eV and Γ. They were interpolated to 4×4×4 wavevectors, with the long-ranged forces of the Born charges. A mode's diffusivity sums its couplings to the others by the heat flux, and we gave that sum's delta function a Gaussian's standard deviation of 1.5 meV, which is four spacings of the lower half of the modes. The modes have Bose–Einstein statistics, and the structure is frozen at every temperature. Anharmonicity, the long free paths of sound waves, any electrons' heat and a film's interfaces are left out.", "known_error": "It usually reads low, and it failed its check on films. For about 55 bulk oxide glasses at room temperature, it gave a median 0.8 of the measured value, and 0.65 to 1.1 for eight in ten. About a quarter of those were measured as diffusivities, which we multiplied by our own heat capacities. For 19 oxide and nitride films the median was 0.8 too, but that range was 0.5 to 1.6, and it predicted the changes between one laboratory's films no better than assuming none. In–Zn and In–Ga–Zn oxides read 0.45 to 0.75, and no oxide of Hf or Zr could be checked. Other temperatures are nearly unchecked, and the cold values can be much lower still, as Si₃N₄'s was at 100 K.", "numerical_tests": "In tests on three to fourteen oxide cells each, other k-points, a higher cutoff or HSE06 moved the value at 300 K by under 2%. Twice the atoms moved Al₂O₃'s by 2%, and SiO₂'s by −1 ± 8%. VASP's force constants, with our own sum, agreed within 3% in two cells.", "cautions": ["Some of these results are doubtful; see the notes after them."], "at_300_k_w_per_m_k": 1.49, "its_standard_error_over_the_cells": 0.02, "by_cell_at_300_k_w_per_m_k": {"1": 1.46, "2": 1.53, "3": 1.56, "4": 1.45, "5": 1.45, "6": 1.48}, "thermal_diffusivity_at_300_k_mm2_per_s": 0.612, "by_temperature_w_per_m_k": {"100 K": 0.553, "150 K": 0.89, "200 K": 1.15, "250 K": 1.35, "300 K": 1.49, "400 K": 1.67, "500 K": 1.78, "600 K": 1.85}, "notes_on_the_results": {"cautions": ["In cells 2, 5 and 6, halving or doubling the Gaussian changes the value at 100 K by 10 to 13%."]}}, "minimum_thermal_conductivity": {"method": "Cahill and Pohl's formula, for comparison, with the speeds of sound from Voigt's averages of VASP's r²SCAN+rVV10 elastic constants. For those a learned potential proposed how the ions follow a strain.", "known_error": "For about 75 oxides and nitrides, the value at 300 K was a median 1.0 times the measured one, and 0.7 to 1.6 for eight in ten. Such cells' Young's moduli average about a fifth under the measured ones, so the speeds are probably a tenth low.", "longitudinal_and_transverse_speeds_km_per_s": [8.11, 4.49], "at_300_k_w_per_m_k": 1.4, "at_high_temperature_w_per_m_k": 1.9}, "thermodynamics": {"method": "Our harmonic sums over the same r²SCAN+rVV10 modes of our DFT code, at constant volume.", "known_error": "They weren't checked against measurements. They leave out anharmonicity, expansion, the glass transition and the configurational entropy.", "heat_capacity_j_per_g_k": {"100 K": 0.218, "150 K": 0.391, "200 K": 0.546, "250 K": 0.675, "300 K": 0.778, "400 K": 0.922, "500 K": 1.01, "600 K": 1.07}, "vibrational_entropy_at_300_k_j_per_k_and_mole_of_atoms": 12.9, "zero_point_energy_mev_per_atom": 93.0}, "vibrations": {"method": "Our sums over the same harmonic r²SCAN+rVV10 modes and Allen–Feldman diffusivities of our DFT code, with the cells pooled. A participation ratio is 1 where all atoms share a mode's energy equally.", "known_error": "They weren't checked against measurements. In four cells of various glasses, VASP's wavenumbers agreed within about 5 cm⁻¹ (root mean square). So small a cell describes the lowest band poorly, and overstates a localised mode's participation ratio.", "columns": ["per cent of the modes", "their mean diffusivity in mm²/s", "per cent of the conductivity at 300 K", "their mean participation ratio at Γ", "per cent of the infrared intensity at Γ, by the Born charges of every cell"], "by_wavenumber_per_cm": {"0 to 100": [2.0, 1.499, 7.8, 0.32, 0.4], "100 to 200": [10.3, 0.794, 20.1, 0.49, 2.0], "200 to 300": [14.2, 0.706, 22.9, 0.51, 4.0], "300 to 400": [14.6, 0.651, 19.5, 0.5, 8.8], "400 to 500": [12.2, 0.577, 12.5, 0.48, 11.8], "500 to 600": [11.4, 0.459, 7.8, 0.44, 14.6], "600 to 700": [10.8, 0.339, 4.5, 0.39, 17.8], "700 to 800": [9.7, 0.285, 2.7, 0.31, 19.5], "800 to 900": [7.3, 0.275, 1.5, 0.25, 10.6], "900 to 1000": [4.5, 0.201, 0.5, 0.12, 4.6], "1000 to 1100": [1.9, 0.119, 0.1, 0.05, 3.5], "1100 to 1200": [0.8, 0.119, 0.0, 0.03, 2.4], "1200 to 1300": [0.1, 0.059, 0.0, 0.05, 0.2]}}, "dielectric_response": {"method": "Perturbation theory in r²SCAN+rVV10 by our DFT code, on a shifted 2×2×2 mesh, with the ions' part from the harmonic modes at Γ. One soft mode can dominate that part in a cell, so these are medians over every cell.", "known_error": "These weren't themselves checked against measurements. In 356 oxide cells both constants were a median 2% above those of a method in VASP, whose static constant erred by about 25% against measured oxides. That one was 1.6 to 1.8 times too high for five of nine films with much La or Zr, and only 0.4 to 0.6 of the four highest measured constants, those of Nb₂O₅, SrTa₂O₆, LaLuO₃ and a bismuth borate.", "electronic_dielectric_constant": 2.79, "static_dielectric_constant": 8.02, "mean_born_charges_e": {"Al": 2.78, "O": -1.82, "Si": 3.17}}, "run_times": ["r²SCAN+rVV10 relaxation, perturbation theory with a field and Allen–Feldman sums in our DFT code, 6 runs (102 atoms): 308 to 395 s each on 16 vCPUs (AMD EPYC)."]}